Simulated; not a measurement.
{"formula": "Mn3Pt", "space_group": "Pmmn", "property": "altermagnetism and spin splitting", "method": {"name": "r²SCAN", "program": "dft", "known_error": "Its classing of a given order agreed with a second analysis for all 137 antiferromagnets in our tests, so it is as sure as the calculated order and structure."}, "notes": ["The values leave out spin–orbit coupling.", "The remaining notes are on the crystal's structure and ground state.", "r²SCAN can give a metal moments that are too large, or that the real one lacks, and can choose the wrong order.", "r²SCAN's large moments on Mn made several metals' volumes over 5% too large in our tests."], "caution": "The crystal's structure or ground state is in some doubt; see the notes after the results.", "structure": {"origin_choice": 2, "cell": {"a": 3.805, "b": 7.62, "c": 4.027}, "sites": [["Mn", "2a", 0.25, 0.25, 0.2276], ["Mn", "4e", 0.25, 0.5012, 0.7369], ["Pt", "2b", 0.25, 0.75, 0.2546]], "relaxed_in": "r²SCAN", "starting_structure": "a calculated one from the Alexandria database"}, "values": {"is_altermagnet": false, "largest_spin_moment_within_a_sphere_μB": 3.91}, "measured": ["Measured on Mn3Pt (cubic, Pm-3m): ordered moment 3 μB (for Mn, 77 K).", "Measured on Mn3Pt (Pm-3m): ordered moment 3 μB (for Mn, 77 K, neutron powder diffraction).", "Measured on Mn3Pt (phase not stated): ordered moment 3 μB (for Mn, 77 K, atomically ordered)."], "ground_state": {"method": "r²SCAN", "program": "dft", "energy_above_hull_meV_per_atom": 0, "magnetic_order": "antiferromagnetic"}, "notes_on_the_results": {"notes": ["In the calculated order, spins are opposed in all of the Mn1–Mn2 pairs at 2.69 Å and in all of the Mn2–Mn2 pairs at 2.69 Å. An element's sites are numbered as they come in the structure. The real crystal's pattern can be another.", "It isn't an altermagnet, since a translation takes one spin's atoms to the other's, which makes the two spins' bands the same at every k-point. None of the orders that were searched is one.", "The remaining notes are on the crystal's structure and ground state.", "The crystal's relaxation moved far from the starting structure."]}}